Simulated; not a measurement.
{"material": "PtSn₂ on GaN(000-1)", "family": "contacts to nitride semiconductors", "design": {"semiconductor": "GaN", "face": "(000-1)", "contact": "PtSn2"}, "name": "PtSn₂ on GaN(000-1)", "semiconductor": "GaN", "semiconductor_face": "(000-1)", "contact": "PtSn2", "contact_structure": "relaxed from COD 1539835", "contact_space_group": "Fm-3m", "spin": "none, so any magnetic order is left out", "terminating_element": null, "segregated_element": null, "method": "Periodic cells of alternating semiconductor and contact, each with two interfaces and its own orientation of the contact, which takes the strain. The learned potential PET-MAD chose each cell's endings and arrangement. Our DFT code then relaxed all but the semiconductor's middle in r²SCAN (PAW, 480 eV). A barrier joins r²SCAN's Fermi level to the bulk's HSE06 band edges through the electrostatic potential in that middle, with spin–orbit coupling in the valence edge. It is the named face's, and the interface energy is the mean of that face's and the opposite one's. The interface energy is against the bulk semiconductor and the strained contact, whose strain energy is the learned potential's, at the chemical potentials given, which are in the middle of any range that is left free, and against the pure element for any added atoms. That with no reservoir has each cell at the potentials that favour it least, of those that the two crystals allow. A relaxation has settled once its forces are under 0.12 eV/Å and the next step promises under 0.03 eV, or once they are under 0.35 eV/Å and two steps have gained under 0.03 eV.", "check_against_measurements": {"summary": "This method failed its comparison with measurements on such contacts. Against published electron barriers of 13 contacts on GaN and AlN, it was 1.16 eV off (root mean square), though studies of n-type and p-type layers differ by more than that among themselves. Within one study, the difference between two contacts was 1.00 eV off, which is worse than the 0.42 eV of predicting none. AlGaN₂, BN, most compounds and interface energies are unchecked. That comparison came before the search was made to favour stoichiometric faces, and a rerun of most of its cases was still worse than predicting none. The calculated gaps of GaN and AlN are 3.15 and 5.61 eV, against a measured 3.43 (Liu et al., MRS Proceedings) and 6.02 (Physical Review B 82, 075208, 2010). So these values are this method's, and aren't known to be a real contact's.", "properties": {}}, "notes": ["with one cell, the barrier is that of the arrangement found, and another search could give a different one", "on this polar face the barrier is rough, as the potential's slope in the semiconductor's middle is followed in a straight line to the face", "every interface is clean and at 0 K; the search lets the outer 3 to 4 Å of each crystal mix, which for a reactive metal can take up most or all of the contact, as that may be only 11 Å thick", "the search is short and can miss the lowest arrangement, and the barriers have no image lowering or band bending", "the k-mesh is shifted to leave out the zone's centre, so states at a band's very edge aren't sampled; a negative barrier means that the Fermi level lies in the band, and its size is rough", "VASP supplied the band edges' small steps from the k-mesh to the true extrema, and the spin–orbit shift", "in choosing the cells, any more or less N than a stoichiometric face has was priced at whichever end of the semiconductor's range of chemical potentials favours it least", "the search could add or remove outer atoms, so the element that meets the contact needn't be the one that usually ends this face"], "electron_barrier_eV": 1.55, "hole_barrier_eV": 1.6, "hse06_band_gap_eV": 3.15, "interface_energy_J_per_m2": 1.49, "interface_energy_with_no_reservoir_J_per_m2": 1.59, "values_are": "means over the cells", "cells_without_a_result": 0, "barrier_standard_error_eV": 0.27, "barrier_standard_error_is": "from the 0.27 eV by which such a contact's cells usually scatter", "chemical_potentials_against_the_elements_eV": {"Ga": -0.65, "N": -0.65, "Pt": -0.78, "Sn": -0.39}, "cells": [{"contact_face": "(111)", "contact_strains_percent": [6.3, 6.3], "area_angstrom2": 61.6, "formula": "Ga63N63Pt12Sn22", "electron_barrier_eV": 1.55, "hole_barrier_eV": 1.6, "interface_energy_J_per_m2": 1.49, "rough_electron_barrier_at_the_opposite_face_eV": 1.18, "k_mesh": [4, 4, 1], "largest_force_eV_per_angstrom": 0.08, "relaxation_settled": true, "thickest_mixed_layer_angstrom": 0.0, "contact_atoms": 34, "contact_atoms_over_3.6_angstrom_from_the_semiconductors": 18, "structure_from_the_learned_potential": {"lattice_angstrom": [[6.377, 5.523, 0.0], [-7.971, 2.761, 0.0], [-1.02, 1.73, 36.47]], "species": ["Sn", "Sn", "Sn", "Pt", "Pt", "Pt", "Sn", "Sn", "Ga", "Ga", "Ga", "N", "Ga", "N", "N", "N", "N", "N", "N", "Ga", "Ga", "Ga", "Ga", "Ga", "Ga", "Ga", "Ga", "Ga", "N", "N", "N", "N", "N", "N", "N", "Ga", "Ga", "Ga", "Ga", "Ga", "Ga", "Ga", "Ga", "N", "N", "N", "N", "N", "N", "N", "Ga", "Ga", "Ga", "Ga", "Ga", "Ga", "Ga", "N", "N", "N", "N", "N", "N", "N", "Ga", "Ga", "Ga", "Ga", "Ga", "Ga", "Ga", "N", "N", "N", "N", "N", "N", "N", "Ga", "Ga", "Ga", "Ga", "Ga", "Ga", "Ga", "N", "N", "N", "N", "N", "N", "N", "Ga", "Ga", "Ga", "Ga", "Ga", "Ga", "Ga", "N", "N", "N", "N", "N", "N", "N", "Ga", "Ga", "Ga", "Ga", "Ga", "Ga", "Ga", "N", "N", "N", "N", "N", "N", "N", "Ga", "Ga", "Ga", "Ga", "Ga", "Ga", "Ga", "N", "N", "N", "N", "N", "N", "N", "Sn", "Sn", "Sn", "Sn", "Pt", "Pt", "Pt", "Sn", "Sn", "Sn", "Sn", "Pt", "Pt", "Pt", "Sn", "Sn", "Sn", "Sn", "Sn", "Sn", "Pt", "Pt", "Pt", "Sn", "Sn", "Sn"], "cartesian_positions_angstrom": [[0.672, 7.977, -13.749], [2.923, 4.882, -13.84], [-0.517, 4.104, -13.832], [-3.124, 1.953, -12.83], [1.641, 2.52, -13.337], [-1.414, 6.494, -12.828], [-3.596, 4.743, -13.305], [-0.624, 0.891, -13.354], [-4.683, 2.732, -10.713], [1.6, 2.738, -10.842], [-3.145, 5.579, -10.653], [-1.548, 0.892, -10.026], [-0.102, 5.556, -10.698], [-6.326, 3.645, -10.126], [-3.172, 3.723, -10.002], [3.181, 3.734, -10.146], [1.547, 6.416, -10.078], [-0.032, 3.67, -10.177], [-1.612, 6.44, -9.866], [-1.663, 2.712, -10.728], [0.042, -0.088, -10.662], [3.193, 5.615, -10.72], [-3.185, 3.692, -8.056], [-6.359, 3.673, -8.133], [3.183, 3.696, -8.139], [-0.008, 3.671, -8.157], [1.58, 6.43, -8.093], [-1.598, 6.44, -7.96], [-1.586, 2.76, -7.472], [3.186, 5.524, -7.48], [0.022, 0.018, -7.436], [0.01, 5.49, -7.451], [-4.781, 2.748, -7.473], [-3.222, 5.528, -7.434], [1.593, 2.76, -7.522], [-1.578, 0.912, -8.07], [-4.784, 2.758, -5.507], [-3.204, 5.524, -5.483], [-1.587, 2.762, -5.507], [0.009, 5.507, -5.493], [0.012, 0.012, -5.486], [1.595, 2.762, -5.537], [3.19, 5.521, -5.511], [-6.366, 3.691, -4.875], [3.175, 3.684, -4.875], [-3.188, 3.676, -4.877], [-1.592, 6.441, -4.878], [-1.596, 0.92, -4.876], [0.006, 3.67, -4.874], [1.597, 6.441, -4.876], [-6.377, 3.682, -2.917], [3.188, 3.682, -2.917], [-3.188, 3.682, -2.917], [-1.594, 6.443, -2.917], [-1.594, 0.92, -2.917], [0.0, 3.682, -2.917], [1.594, 6.443, -2.917], [-4.783, 2.761, -2.277], [-3.188, 5.522, -2.277], [-1.594, 2.761, -2.277], [0.0, 5.522, -2.277], [0.0, 0.0, -2.277], [1.594, 2.761, -2.277], [3.188, 5.522, -2.277], [-4.783, 2.761, -0.32], [-3.188, 5.522, -0.32], [-1.594, 2.761, -0.32], [0.0, 5.522, -0.32], [0.0, 0.0, -0.32], [1.594, 2.761, -0.32], [3.188, 5.522, -0.32], [-6.377, 3.682, 0.32], [3.188, 3.682, 0.32], [-3.188, 3.682, 0.32], [-1.594, 6.443, 0.32], [-1.594, 0.92, 0.32], [0.0, 3.682, 0.32], [1.594, 6.443, 0.32], [-6.377, 3.682, 2.277], [3.188, 3.682, 2.277], [-3.188, 3.682, 2.277], [-1.594, 6.443, 2.277], [-1.594, 0.92, 2.277], [0.0, 3.682, 2.277], [1.594, 6.443, 2.277], [-4.783, 2.761, 2.917], [-3.188, 5.522, 2.917], [-1.594, 2.761, 2.917], [0.0, 5.522, 2.917], [0.0, 0.0, 2.917], [1.594, 2.761, 2.917], [3.188, 5.522, 2.917], [-4.78, 2.765, 4.869], [-3.187, 5.52, 4.87], [-1.594, 2.764, 4.864], [0.001, 5.524, 4.868], [-0.001, 0.004, 4.869], [1.59, 2.766, 4.87], [3.193, 5.529, 4.87], [-6.377, 3.684, 5.502], [3.189, 3.684, 5.498], [-3.184, 3.678, 5.516], [-1.594, 6.445, 5.502], [-1.591, 0.93, 5.516], [-0.008, 3.683, 5.516], [1.594, 6.446, 5.503], [3.189, 3.686, 7.444], [-1.59, 6.442, 7.452], [1.597, 6.452, 7.452], [-6.383, 3.684, 7.452], [-3.174, 3.669, 7.473], [-0.022, 3.681, 7.473], [-1.587, 0.945, 7.474], [3.194, 5.531, 8.073], [-3.188, 5.518, 8.071], [1.587, 2.768, 8.07], [-4.79, 2.772, 8.091], [0.01, 5.528, 8.09], [-1.598, 8.277, 8.091], [-1.595, 2.764, 8.196], [-3.198, 5.492, 10.009], [1.571, 2.795, 10.007], [3.226, 5.537, 10.011], [-4.793, 2.806, 10.041], [0.039, 5.518, 10.039], [-1.621, 8.26, 10.042], [-1.594, 2.766, 10.232], [3.189, 3.688, 10.603], [1.637, 6.484, 10.645], [-6.429, 3.709, 10.643], [-1.585, 6.391, 10.646], [-3.242, 3.708, 10.761], [0.046, 3.723, 10.758], [-1.583, 0.868, 10.764], [1.976, 6.611, 12.769], [1.259, 1.196, 12.765], [-1.646, 6.025, 12.768], [3.194, 3.693, 12.763], [-3.85, 3.84, 12.94], [0.456, 4.17, 12.934], [5.001, 5.794, 12.942], [-1.6, 2.759, 13.868], [5.255, 5.379, 15.561], [0.712, 4.604, 15.544], [-4.342, 3.831, 15.556], [-1.591, 2.738, 16.507], [0.003, 7.376, 16.46], [3.204, 3.689, 16.469], [-2.012, 5.46, 17.168], [0.993, 1.812, 17.192], [2.647, 6.534, 17.181], [-1.64, 2.717, 19.22], [-0.011, 7.398, 19.177], [3.293, 3.696, 19.137], [-2.003, 5.591, 19.913], [1.148, 1.721, 19.925], [2.516, 6.487, 19.93], [5.154, 5.592, 20.827], [0.587, 4.445, 20.445], [-4.129, 3.822, 20.779]]}, "structure_relaxed_in_r2scan": {"lattice_angstrom": [[6.377, 5.523, 0.0], [-7.971, 2.761, 0.0], [-0.995, 1.58, 36.362]], "species": ["Sn", "Sn", "Sn", "Pt", "Pt", "Pt", "Sn", "Sn", "Ga", "Ga", "Ga", "N", "Ga", "N", "N", "N", "N", "N", "N", "Ga", "Ga", "Ga", "Ga", "Ga", "Ga", "Ga", "Ga", "Ga", "N", "N", "N", "N", "N", "N", "N", "Ga", "Ga", "Ga", "Ga", "Ga", "Ga", "Ga", "Ga", "N", "N", "N", "N", "N", "N", "N", "Ga", "Ga", "Ga", "Ga", "Ga", "Ga", "Ga", "N", "N", "N", "N", "N", "N", "N", "Ga", "Ga", "Ga", "Ga", "Ga", "Ga", "Ga", "N", "N", "N", "N", "N", "N", "N", "Ga", "Ga", "Ga", "Ga", "Ga", "Ga", "Ga", "N", "N", "N", "N", "N", "N", "N", "Ga", "Ga", "Ga", "Ga", "Ga", "Ga", "Ga", "N", "N", "N", "N", "N", "N", "N", "Ga", "Ga", "Ga", "Ga", "Ga", "Ga", "Ga", "N", "N", "N", "N", "N", "N", "N", "Ga", "Ga", "Ga", "Ga", "Ga", "Ga", "Ga", "N", "N", "N", "N", "N", "N", "N", "Sn", "Sn", "Sn", "Sn", "Pt", "Pt", "Pt", "Sn", "Sn", "Sn", "Sn", "Pt", "Pt", "Pt", "Sn", "Sn", "Sn", "Sn", "Sn", "Sn", "Pt", "Pt", "Pt", "Sn", "Sn", "Sn"], "cartesian_positions_angstrom": [[0.674, 8.001, -13.749], [2.858, 4.981, -13.912], [-0.332, 4.284, -13.939], [-3.158, 2.001, -12.836], [1.723, 2.488, -13.391], [-1.415, 6.54, -12.83], [-3.564, 4.805, -13.264], [-0.62, 1.041, -13.298], [-4.677, 2.728, -10.731], [1.614, 2.73, -10.875], [-3.133, 5.591, -10.632], [-1.557, 0.89, -10.021], [-0.104, 5.564, -10.725], [-6.323, 3.647, -10.13], [-3.173, 3.734, -9.995], [3.177, 3.738, -10.146], [1.541, 6.412, -10.071], [-0.03, 3.664, -10.206], [-1.6, 6.446, -9.85], [-1.678, 2.71, -10.762], [0.037, -0.083, -10.669], [3.184, 5.615, -10.732], [-3.186, 3.693, -8.06], [-6.359, 3.672, -8.148], [3.178, 3.697, -8.148], [-0.009, 3.671, -8.185], [1.574, 6.428, -8.1], [-1.596, 6.442, -7.959], [-1.582, 2.762, -7.474], [3.183, 5.523, -7.474], [0.024, 0.021, -7.43], [0.008, 5.484, -7.446], [-4.784, 2.748, -7.471], [-3.226, 5.532, -7.43], [1.589, 2.76, -7.524], [-1.58, 0.91, -8.077], [-4.786, 2.756, -5.511], [-3.208, 5.525, -5.485], [-1.587, 2.762, -5.514], [0.008, 5.502, -5.495], [0.01, 0.012, -5.487], [1.591, 2.761, -5.544], [3.186, 5.52, -5.514], [-6.367, 3.692, -4.872], [3.172, 3.685, -4.872], [-3.188, 3.677, -4.875], [-1.592, 6.44, -4.875], [-1.598, 0.92, -4.873], [0.005, 3.668, -4.87], [1.594, 6.441, -4.872], [-6.377, 3.682, -2.917], [3.188, 3.682, -2.917], [-3.188, 3.682, -2.917], [-1.594, 6.443, -2.917], [-1.594, 0.92, -2.917], [0.0, 3.682, -2.917], [1.594, 6.443, -2.917], [-4.783, 2.761, -2.277], [-3.188, 5.522, -2.277], [-1.594, 2.761, -2.277], [0.0, 5.522, -2.277], [0.0, 0.0, -2.277], [1.594, 2.761, -2.277], [3.188, 5.522, -2.277], [-4.783, 2.761, -0.32], [-3.188, 5.522, -0.32], [-1.594, 2.761, -0.32], [0.0, 5.522, -0.32], [0.0, 0.0, -0.32], [1.594, 2.761, -0.32], [3.188, 5.522, -0.32], [-6.377, 3.682, 0.32], [3.188, 3.682, 0.32], [-3.188, 3.682, 0.32], [-1.594, 6.443, 0.32], [-1.594, 0.92, 0.32], [0.0, 3.682, 0.32], [1.594, 6.443, 0.32], [-6.377, 3.682, 2.277], [3.188, 3.682, 2.277], [-3.188, 3.682, 2.277], [-1.594, 6.443, 2.277], [-1.594, 0.92, 2.277], [0.0, 3.682, 2.277], [1.594, 6.443, 2.277], [-4.783, 2.761, 2.917], [-3.188, 5.522, 2.917], [-1.594, 2.761, 2.917], [0.0, 5.522, 2.917], [0.0, 0.0, 2.917], [1.594, 2.761, 2.917], [3.188, 5.522, 2.917], [-4.78, 2.764, 4.871], [-3.186, 5.519, 4.872], [-1.594, 2.763, 4.869], [0.002, 5.522, 4.871], [-0.0, 0.002, 4.871], [1.591, 2.764, 4.873], [3.194, 5.528, 4.872], [-6.377, 3.683, 5.502], [3.19, 3.684, 5.496], [-3.184, 3.679, 5.516], [-1.592, 6.444, 5.502], [-1.589, 0.928, 5.514], [-0.005, 3.683, 5.514], [1.596, 6.446, 5.501], [3.194, 3.687, 7.444], [-1.588, 6.441, 7.454], [1.598, 6.453, 7.453], [-6.381, 3.682, 7.454], [-3.176, 3.671, 7.478], [-0.018, 3.68, 7.474], [-1.586, 0.942, 7.475], [3.195, 5.53, 8.072], [-3.185, 5.522, 8.074], [1.595, 2.768, 8.064], [-4.79, 2.771, 8.093], [0.013, 5.527, 8.086], [-1.595, 8.276, 8.091], [-1.594, 2.764, 8.182], [-3.191, 5.494, 10.02], [1.578, 2.794, 10.004], [3.224, 5.542, 10.016], [-4.795, 2.804, 10.05], [0.04, 5.512, 10.04], [-1.623, 8.262, 10.046], [-1.598, 2.766, 10.217], [3.196, 3.693, 10.61], [1.632, 6.481, 10.652], [-6.432, 3.711, 10.646], [-1.574, 6.394, 10.656], [-3.241, 3.706, 10.735], [0.041, 3.712, 10.719], [-1.583, 0.877, 10.74], [1.913, 6.595, 12.783], [1.235, 1.235, 12.759], [-1.585, 6.059, 12.784], [3.219, 3.718, 12.774], [-3.913, 3.853, 12.905], [0.471, 4.061, 12.897], [4.995, 5.837, 12.928], [-1.676, 2.802, 13.824], [5.254, 5.484, 15.525], [0.661, 4.527, 15.497], [-4.392, 3.796, 15.51], [-1.668, 2.783, 16.448], [-0.068, 7.366, 16.413], [3.25, 3.741, 16.359], [-2.049, 5.478, 17.076], [0.937, 1.79, 17.124], [2.59, 6.519, 17.058], [-1.668, 2.733, 19.116], [-0.024, 7.339, 19.131], [3.372, 3.687, 19.036], [-1.964, 5.537, 19.785], [1.182, 1.639, 19.801], [2.481, 6.406, 19.756], [5.134, 5.673, 20.732], [0.625, 4.338, 20.282], [-4.123, 3.773, 20.68]]}}], "notes_on_the_results": {"notes": ["the search could add or remove atoms at the chemical potentials given, as if from a reservoir, and the interface energy includes what that gained; had the two crystals been their only source, with pure elements left over, the same cells would give 1.59 J/m², or less if those elements reacted in turn"]}, "run_times": ["structure search with the learned potential PET-MAD (160 atoms): 932 s on 16 vCPUs (AMD EPYC).", "r²SCAN relaxation in our DFT code (160 atoms): 353 s on 16 vCPUs (Intel Xeon).", "r²SCAN single point in our DFT code (160 atoms): 1,365 s on 16 vCPUs (Intel Xeon)."]}